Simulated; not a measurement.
{"formula": "Cu2MgSiS4", "space_group": "Pmn2_1", "property": "Seebeck coefficient against doping and temperature", "of": {"carriers": "holes"}, "method": {"name": "Boltzmann equation at a constant relaxation time, on HSE06's bands with spin–orbit coupling, as our own script fitted them to its levels and r²SCAN's", "program": "The DFT code and BoltzTraP2 26.3.1", "known_error": "In our only tests with gaps over 1 eV in r²SCAN, on three oxides and TiCoSb, whose gaps reach 2.2 eV, it fell short of all 14 measured coefficients, typically by a third."}, "notes": ["BoltzTraP2 interpolated the bands from 127 k-points that symmetry leaves distinct, and misses further points near the edges by about 1 meV.", "Each mass is that of one parabolic band with as many holes and the same conductivity or Seebeck coefficient.", "The values without an axis are for grains of all orientations side by side.", "While one sign of carrier conducts, the coefficient depends on how the relaxation time changes with energy, and not on its length. The second set of values has scattering in proportion to the density of states, which in doped crystals missed measurements by more, nearly always falling short, and sometimes had the wrong sign.", "Doping only moves the Fermi level in the static crystal's bands, which is crude at 10²¹ per cm³. Phonon drag and polarons are left out, and whether the crystal can be so doped or so heated isn't calculated.", "The remaining notes are on the crystal's structure and ground state.", "r²SCAN puts Cu's and Ag's filled d levels too high, so such a compound's gap is typically 0.6 to 1.1 eV too narrow, and can close."], "values": {"net_doping_per_cm3": [1e+18, 1e+19, 1e+20, 1e+21], "seebeck_coefficient_microvolt_per_K": {"300 K": [530, 335, 161, 65], "600 K": [656, 458, 270, 128], "900 K": [734, 536, 342, 173]}, "seebeck_coefficient_with_scattering_by_density_of_states_microvolt_per_K": {"300 K": [459, 264, 91, 13], "600 K": [562, 365, 176, 42], "900 K": [632, 434, 240, 79]}, "seebeck_coefficient_by_axis_microvolt_per_K": {"a": {"300 K": [527, 331, 159, 63], "600 K": [651, 454, 266, 122], "900 K": [726, 528, 334, 163]}, "b": {"300 K": [523, 326, 144, 77], "600 K": [647, 450, 264, 160], "900 K": [756, 558, 367, 214]}, "c": {"300 K": [549, 354, 180, 68], "600 K": [674, 476, 286, 133], "900 K": [747, 549, 354, 180]}}, "conductivity_over_relaxation_time_1e18_per_ohm_m_s": {"300 K": [0.026, 0.26, 2.4, 17], "600 K": [0.02, 0.2, 1.9, 16], "900 K": [0.017, 0.16, 1.6, 14]}, "conductivity_over_relaxation_time_by_axis_1e18_per_ohm_m_s": {"a": {"300 K": [0.055, 0.54, 4.9, 34], "600 K": [0.042, 0.41, 3.9, 31], "900 K": [0.033, 0.33, 3.2, 27]}, "b": {"300 K": [0.0094, 0.093, 0.83, 4.1], "600 K": [0.0066, 0.066, 0.62, 4.7], "900 K": [0.0055, 0.055, 0.54, 4.9]}, "c": {"300 K": [0.014, 0.14, 1.4, 12], "600 K": [0.013, 0.13, 1.3, 11], "900 K": [0.011, 0.11, 1.1, 10]}}, "fermi_level_below_the_valence_band_top_eV": {"300 K": [-0.09, -0.03, 0.04, 0.19], "600 K": [-0.26, -0.14, -0.01, 0.16], "900 K": [-0.45, -0.28, -0.09, 0.12]}, "conductivity_mass_in_electron_masses": {"300 K": [1.1, 1.1, 1.2, 1.7], "600 K": [1.4, 1.4, 1.4, 1.8], "900 K": [1.7, 1.7, 1.7, 2.0]}, "seebeck_mass_in_electron_masses": {"300 K": [1.3, 1.3, 1.5, 2.2], "600 K": [1.8, 1.8, 1.9, 2.5], "900 K": [2.2, 2.2, 2.2, 2.5]}, "highest_power_factor_over_relaxation_time_1e10_W_per_m_K2_s": {"300 K": 7.1, "600 K": 26, "900 K": 42}, "doping_at_that_power_factor_per_cm3": {"300 K": 1e+21, "600 K": 1e+21, "900 K": 1e+21}, "seebeck_coefficient_at_that_power_factor_microvolt_per_K": {"300 K": 65, "600 K": 128, "900 K": 173}, "with_a_coefficient_of_at_least_100_microvolt_per_K": {"highest_power_factor_over_relaxation_time_1e10_W_per_m_K2_s": {"300 K": 6.9}, "doping_at_that_power_factor_per_cm3": {"300 K": 3e+20}, "seebeck_coefficient_at_that_power_factor_microvolt_per_K": {"300 K": 101}}, "gap_of_these_bands_eV": 3.07}, "structure": {"cell": {"a": 7.543, "b": 6.405, "c": 6.17}, "sites": [["Cu", "4b", 0.2479, 0.1767, 0], ["Mg", "2a", 0, 0.3438, 0.4894], ["Si", "2a", 0, 0.6782, 0.9919], ["S", "2a", 0, 0.3589, 0.8887], ["S", "2a", 0, 0.6953, 0.3389], ["S", "4b", 0.2284, 0.8381, 0.8691]], "relaxed_in": "r²SCAN", "starting_structure": "a measured one from the Crystallography Open Database"}, "ground_state": {"method": "r²SCAN", "program": "dft", "energy_above_hull_meV_per_atom": 2, "magnetic_order": "none"}, "notes_on_the_results": {"notes": ["The bands are r²SCAN's, corrected by a fit to HSE06's own levels at 38 k-points. Near the edges the fit misses a point that is left out of it by about 2 meV, on average.", "The bands have a gap of 3.07 eV, against a gap of 2.21 eV in r²SCAN with spin–orbit coupling.", "Within 0.3 eV of their top, the valence bands have maxima at Γ (one valley), at the zone-boundary point k = (0, 0.5, 0) (one valley, 0.10 eV lower), at Γ (one valley, 0.18 eV lower), at Γ (one valley, 0.22 eV lower) and further off at other points. Here k is in the reciprocal axes of the conventional cell. Valleys with a barrier of under 15 meV between them count as one.", "The highest power factor is sought among the dopings of 10¹⁷ to 10²¹ per cm³ that give the coefficient the carriers' own sign, and leave the Fermi level within 0.5 eV of the gap. At 300, 600 and 900 K it is still rising at one of those limits. At 300 K its coefficient is under 100 μV/K in size, so the carriers' own conduction of heat would leave a poor thermoelectric."]}, "run_times": {"this_property": ["r²SCAN+SOC single point with band energies, 6 runs (16 atoms, 36 k-points): from 44 s (bands at 8 k-points) to 1.8 min (bands at 49 k-points) on 16 vCPUs (AMD EPYC), summing to 7.1 min.", "Gaussian-process model of a hybrid's correction to the bands, 3 runs: 1 to 2 s each on 4 vCPUs (AMD EPYC), summing to 5 s.", "HSE06+SOC single point with band energies, 4 runs (16 atoms, 3×3×3 k-mesh, light settings): from 5.0 min (bands at 6 k-points) to 12 min (bands at 9 k-points) on 32 vCPUs, summing to 36 min.", "BoltzTraP2, band interpolation and Boltzmann transport (16 atoms, 28 bands, 127 irreducible k-points): 7 s on 4 vCPUs (AMD EPYC).", "BoltzTraP2, band interpolation and search for valleys (16 atoms, 28 bands, 127 irreducible k-points): 3 s on 4 vCPUs (AMD EPYC).", "Together these used 21 vCPU-hours."]}}